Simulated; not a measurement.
{"formula": "W4O10(PO4)", "space_group": "P2_12_12_1", "property": "magnetic ground state among collinear orders", "method": {"name": "r²SCAN", "program": "dft", "known_error": "On oxides and halides that come out as metals without a U in our tests, it told rightly whether a magnet has a net moment or is an antiferromagnet in 25 of 44, and gave moments to 32 of 38 that have no magnetic order. Its competing phases and elements may have used any of our builds. Put on one zero, their energies agreed within 0.13 meV per atom in nine of ten, but about one magnetic run in fifty ended in another state."}, "notes": ["The values leave out spin–orbit coupling."], "values": {"magnetic_order": "none", "kind_of_order_is_decided_in_this_method": true, "net_moment_μB_per_formula_unit": 0.0}, "structure": {"cell": {"a": 5.322, "b": 6.578, "c": 29.823}, "sites": [["W", "4a", 0.2423, 0.0722, 0.3721], ["W", "4a", 0.2443, 0.413, 0.4744], ["W", "4a", 0.2454, 0.09, 0.6783], ["W", "4a", 0.2464, 0.7552, 0.5754], ["P", "4a", 0.2358, 0.7174, 0.2866], ["O", "4a", 0.0159, 0.2624, 0.3392], ["O", "4a", 0.0201, 0.2703, 0.6555], ["O", "4a", 0.0177, 0.1118, 0.2079], ["O", "4a", 0.0215, 0.9343, 0.549], ["O", "4a", 0.0223, 0.6018, 0.4455], ["O", "4a", 0.033, 0.1036, 0.8975], ["O", "4a", 0.0324, 0.768, 0.0027], ["O", "4a", 0.0328, 0.4314, 0.108], ["O", "4a", 0.0462, 0.4227, 0.7984], ["O", "4a", 0.2363, 0.2213, 0.7373], ["O", "4a", 0.2464, 0.9253, 0.6292], ["O", "4a", 0.2443, 0.5813, 0.5263], ["O", "4a", 0.244, 0.2467, 0.4205], ["O", "4a", 0.2553, 0.0899, 0.8155]], "relaxed_in": "r²SCAN", "starting_structure": "a measured one from the Crystallography Open Database"}, "ground_state": {"method": "r²SCAN", "program": "dft", "energy_above_hull_meV_per_atom": 0}, "notes_on_the_results": {"notes": ["In r²SCAN+U the crystal comes out ferromagnetic instead.", "No lower state came from starting with parallel or opposed spins.", "The ground state's Fermi level lies about 0.4 eV above a gap of about 1.5 eV, with 4 electrons between them for every 76 atoms."]}}